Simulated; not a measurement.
{"formula": "La2IrZn", "space_group": "P2_1/m", "property": "relaxed structure and formation energy", "method": {"name": "r²SCAN", "program": "dft", "known_error": "On alloys and other crystals with few anions or none in our tests, it missed measured formation enthalpies by 0.05 eV per atom and volumes by 1.5% on average. Its competing phases and elements may have used any of our builds. Put on one zero, their energies agreed within 0.13 meV per atom in nine of ten, but about one magnetic run in fifty ended in another state."}, "notes": ["DFT took every step of the relaxation. No distortion of lower symmetry was looked for, except any that an order of spins or orbitals brings, so the crystal may be unstable against one.", "The values with spin–orbit coupling rest on a further run, with no atom moved. All the others leave it out.", "The hull is built from a list of measured and predicted phases of these elements, in the same method. Most of those were relaxed by a learned potential and then loosely by DFT, which in a few left the potential's cell as it was.", "In our tests the cohesive energies of 22 transition metals missed by 0.4 eV per atom on average, and a compound carries its elements' errors in proportion.", "The states at the Fermi level are averaged over about 0.1 eV.", "A label such as La1 counts that element's sites, in the structure's order.", "The formation energy is relative to double hcp La, fcc Ir and hcp Zn."], "caution": "Some of these results are doubtful; see the notes after them.", "structure": {"cell": {"a": 6.119, "b": 4.413, "c": 8.137, "beta": 111.41}, "sites": [["La", "2e", 0.1815, 0.25, 0.4182], ["La", "2e", 0.7255, 0.25, 0.941], ["Ir", "2e", 0.1383, 0.25, 0.784], ["Zn", "2e", 0.6355, 0.25, 0.2849]], "relaxed_in": "r²SCAN", "before_relaxation": {"source": "a calculated one from the Alexandria database", "space_group": "P2_1/m", "cell": {"a": 6.108, "b": 4.46, "c": 8.135, "beta": 111.66}, "sites": [["La", "2e", 0.1827, 0.25, 0.4188], ["La", "2e", 0.7255, 0.25, 0.94], ["Ir", "2e", 0.1331, 0.25, 0.7855], ["Zn", "2e", 0.6335, 0.25, 0.286]]}}, "values": {"formation_energy_eV_per_atom": -0.602, "energy_above_hull_meV_per_atom": 16, "cohesive_energy_eV_per_atom": 4.72, "band_gap_eV": 0.0, "states_at_fermi_level_per_eV_per_atom": 0.84, "unenhanced_sommerfeld_coefficient_mJ_per_K2_per_mol_of_atoms": 1.98, "density_g_per_cm3": 8.69, "volume_Å3_per_atom": 25.56, "magnetic_order": "none", "formation_energy_with_spin_orbit_eV_per_atom": -0.595, "band_gap_with_spin_orbit_eV": 0.0, "states_at_fermi_level_with_spin_orbit_per_eV_per_atom": 0.84, "dimensions_of_bonding": 3, "is_polar": false, "nearest_neighbours_Å": {"Ir–Zn": 2.77, "La–Ir": 3.01}, "neighbours": {"La1": "3 Ir (2 at 3.01 and 1 at 3.08 Å), 4 Zn (1 at 3.11, 2 at 3.16 and 1 at 3.33 Å) and 5 La (2 at 3.71 and 3 at 3.87 Å)", "La2": "4 Ir (2 at 3.03, 1 at 3.22 and 1 at 3.34 Å), 3 Zn (1 at 3.04 and 2 at 3.19 Å) and 7 La (2 at 3.84, 3 at 3.87 and 2 at 3.92 Å)", "Ir": "2 Zn at 2.77 Å and 7 La at 3.01 to 3.34 Å", "Zn": "2 Ir at 2.77 Å and 7 La at 3.04 to 3.33 Å"}, "lowest_mixture_of_other_formulas": [{"formula": "La5Ir3", "space_group": "P4/ncc", "share_of_atoms": 0.571, "formation_energy_eV_per_atom": -0.729, "structure_is_from": "the Materials Project"}, {"formula": "LaZn2", "space_group": "Imma", "share_of_atoms": 0.321, "formation_energy_eV_per_atom": -0.4, "structure_is_from": "the Materials Project"}, {"formula": "LaIrZn", "space_group": "Pnma", "share_of_atoms": 0.107, "formation_energy_eV_per_atom": -0.681, "structure_is_by_analogy": true}], "energy_above_that_mixture_meV_per_atom": 16}, "notes_on_the_results": {"notes": ["In a separate calculation of its elastic constants at 0 K, a strain lowered the structure's energy, so it came out mechanically unstable. These values are for it undistorted.", "Started from a learned potential's guess instead, DFT relaxes the crystal into another form, which isn't clearly lower.", "Learned potentials relaxed some other structures of this formula and put them higher, and DFT didn't calculate them, so one may still be lower.", "No lower state came from starting with parallel or opposed spins."]}, "run_times": {"relaxation_and_ground_state": ["The learned potential PET-MAD, first guess at the structure, which DFT may not use (8 atoms): 16 s on 4 vCPUs (Intel Xeon).", "r²SCAN single point, 18 runs (8 atoms): from 13 s (144 k-points, light settings) to 64 s (168 k-points, spin-polarised, light settings) on 4 vCPUs (AMD EPYC), summing to 9.2 min.", "r²SCAN single point, 6 runs: from 11 s (8 atoms, 420 k-points) to 31 s (16 atoms, 72 k-points, spin-polarised, light settings) on 16 vCPUs (AMD EPYC), summing to 2.0 min.", "r²SCAN relaxation, 3 runs (8 atoms): from 15 s (200 k-points, 6 steps) to 40 s (432 k-points, 5 steps) on 16 vCPUs (AMD EPYC), summing to 76 s.", "r²SCAN relaxation (8 atoms, 72 k-points, 4 steps): 26 s on 4 vCPUs (AMD EPYC).", "r²SCAN single point with band energies (8 atoms, 240 k-points, bands at 324 k-points): 24 s on 16 vCPUs (AMD EPYC).", "r²SCAN single point with density of states (8 atoms, 96 k-points, 768-point k-mesh for the density of states): 15 s on 16 vCPUs (AMD EPYC).", "r²SCAN+SOC single point with density of states (8 atoms, 96 k-points, 768-point k-mesh for the density of states): 64 s on 16 vCPUs (AMD EPYC).", "Together these used 2.0 vCPU-hours."]}}